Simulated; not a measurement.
{"formula": "MoCr3Ga2C2", "space_group": "P3m1", "property": "optical response and colour of a metal", "method": {"name": "r²SCAN", "program": "dft", "known_error": "In our tests on 21 metals, its reflectance near 633 nm missed the measured one by 4 percentage points in the median, but by 19 to 28 in copper, TiN and AuAl₂, and in an earlier test by 38 in VN."}, "notes": ["The spectrum is that of independent particles, without local fields or spin–orbit coupling. The free electrons' damping isn't calculated, but taken as 0.1 eV. The transitions between bands are smeared by 0.1 eV, and their lifetimes, which would smooth peaks and dips, are left out.", "A reflectance is a flat surface's at normal incidence, and the colour is that of its mirror reflection in daylight. They and ε are means over polarisations. The film is free-standing and has that mean ε, and the sunlight is AM1.5G. The sphere is far smaller than the wavelength, and a value for a range is a mean over photon energy. The dip is the lowest clear local minimum from 390 to 750 nm, and its place is only rough.", "These are the figures of the magnetic order that is given, and can change much with that order. The plasma energy and colour can be far off if the moments are false.", "The lowest plasmon is taken as the first energy at which ε₁ rises through zero with an ε₂ under 2, or under 5 if that zero is sharp. The strongest peak of energy loss can lie far higher. Over 8 eV ε₁ often grazes zero, so the plasmon can be many eV wide, and another zero could have counted. Its energy hasn't been tested against measurement.", "The remaining notes are on the crystal's structure and ground state.", "r²SCAN puts the magnetic metals Cr, Fe and Co too low in energy beside many of their compounds, so one that has been made can seem unstable, most of all where that element is among its competing phases.", "r²SCAN can give a metal moments that are too large, or that the real one lacks, and can choose the wrong order."], "caution": "The crystal's structure or ground state is in some doubt; see the notes after the results.", "structure": {"cell": {"a": 2.986, "c": 12.729}, "sites": [["Mo", "1a", 0, 0, 0], ["Cr", "1a", 0, 0, 0.3355], ["Cr", "1b", "1/3", "2/3", 0.4971], ["Cr", "1b", "1/3", "2/3", 0.8227], ["Ga", "1a", 0, 0, 0.6606], ["Ga", "1b", "1/3", "2/3", 0.1684], ["C", "1c", "2/3", "1/3", 0.4165], ["C", "1c", "2/3", "1/3", 0.9022]], "relaxed_in": "r²SCAN", "starting_structure": "a calculated one from the Open Quantum Materials Database"}, "values": {"unscreened_plasma_energy_of_free_electrons_eV": 2.29, "least_unscreened_plasma_energy_over_polarisations_eV": 1.05, "polarisation_of_plasmon_and_onset": "across c", "lowest_plasmon_eV": 19.25, "interband_onset_eV": null, "reflectance_percent": {"450 nm": 48, "550 nm": 53, "633 nm": 50, "650 nm": 49}, "permittivity_at_633_nm": {"ε1": 9.6, "ε2": 21}, "dip_in_reflectance": {"wavelength_nm": 410, "reflectance_percent": 45}, "interband_ε2": {"0.5 eV": 19, "0.75 eV": 34, "1 eV": 42, "1.25 eV": 40, "1.5 eV": 26, "2 eV": 22, "3 eV": 15, "5 eV": 14}, "colour_CIELAB": {"L*": 77, "a*": -1, "b*": 4, "C*": 4}, "sunlight_absorbed_by_an_opaque_piece_percent": 46, "daylight_through_a_10_nm_film_percent": 21, "width_of_hyperbolic_range_eV": 0.0, "absorption_of_a_small_sphere_in_water_um2_per_um3": {"400 to 700 nm": 12, "700 to 1350 nm": 4.5}, "mean_interband_ε2_from_800_to_2500_nm": 35}, "ground_state": {"method": "r²SCAN", "program": "dft", "energy_above_hull_meV_per_atom": 1, "magnetic_order": "ferrimagnetic", "kind_of_order_is_decided_in_this_method": false}, "notes_on_the_results": {"notes": ["The free electrons' plasma energy is 2.29 eV (2.7 across c and 1.1 along c). The plasmon is given for light polarised across c, where the crystal conducts best. That polarisation's ε₁ first rises through zero at 0.45 eV, but with an ε₂ of 30 that is too damped to count as a plasmon. The lowest zero that is sharp, or has little loss, is the plasmon at 19.25 eV.", "Up to 8 eV, the mean ε₂ of the transitions between bands has local peaks of 44 at 1.1 eV and 15 at 4.8 eV. For light polarised across c, the ε₂ of the transitions between bands is already over 1 at 0.3 eV, the lowest energy that is looked at, so no onset is given. A clear window, in which it stays under 1 just above the plasmon, is looked for only where the plasmon lies under 5 eV.", "At 633 nm, depending on the polarisation, it reflects 52% across c and 47% along c, a contrast of 5 points.", "Between 0.5 and 5 eV, a small sphere of it in water absorbs with its most prominent peak at 4.04 eV, where its cross-section for each volume is 32 μm² per μm³ and ε is 1.9 + 9.9i for the polarisation that absorbs most. The sphere's plasmon needs ε₁ near −3.5 and a small ε₂.", "From 5.04 eV to 5.32 eV, ε₁ is negative for one polarisation and positive for another, and that is the widest of several such stretches. But to count as hyperbolic it has to be larger in size than ε₂ in both, and no such range is 0.05 eV wide. Within that stretch it comes nearest at 5.16 eV, where ε is −1.6 + 13i across c and 1.4 + 14i along c.", "The remaining notes are on the crystal's structure and ground state.", "The magnetic order is undecided, since the lowest states are too close to rank with confidence."]}, "run_times": {"this_property": ["r²SCAN single point with independent-particle optics (8 atoms, 1,156 k-points, 98 bands, k·p interpolation between the k-points, spin-polarised): 68 s on 16 vCPUs (AMD EPYC)."]}}